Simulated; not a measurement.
{"step": "Ti(N(CH3)2)(Cp)* → Ti(Cp)* + N(CH3)2*", "abbreviations": {"Cp": "cyclopentadienyl, C5H5"}, "face": "C54-TiSi₂(111)", "about": "Part of a network of reactions for the thermal atomic layer deposition of TiSi2 on itself. The slab was cut from the crystal at rev-vdW-DF2's lattice (a = 4.805, b = 8.267, c = 8.541 Å), and is 6.9 Å thick, with its lowest 42% of atoms held and Si outermost. In rev-vdW-DF2 it had the lowest surface energy of 26 endings of 9 low-index faces that aren't polar, each in its smallest cell, at chemical potentials midway between those of the film's equilibria with its two neighbouring solids. In rev-vdW-DF2's tests of this slab with Cl, CO and an adatom, a finer k-mesh than the energies' moved an energy of adsorption by up to 0.01 eV (1.1%), a wider cell (where the site was the same) by 0.006 eV (0.5%), and more held layers by 0.04 eV (3.5%), where the percentages are of those energies' mean size. The film is taken to be this form of the crystal, though it may grow in another, or be amorphous.", "method": "Plane-wave PAW DFT in our DFT code. rev-vdW-DF2 made the structures and vibrations, from starts that learned potentials proposed, and r²SCAN+rVV10, optB88-vdW and RPBE are single points on those structures. optB88-vdW is close kin to rev-vdW-DF2, so their agreement shows little, and RPBE has no dispersion, so it binds large fragments too weakly. A star marks what is adsorbed. Each fragment is alone in its cell on a clean face, where a film that grows is crowded and rough. Energies are electronic, with no zero-point energy unless they say so. The slab is Ti24Si48, with its lowest 30 atoms held, in a cell of 1.36 nm² by 25 Å, with a dipole correction. Its k-mesh is 2×2 shifted for structures and 3×3 for energies, which are extrapolated from a Gaussian smearing of 0.2 eV. Each energy had a search for lower electronic states. rev-vdW-DF2's also tested for a magnet, and the other methods have spin only where it found one. Wavenumbers are with the slab held still, so by the reduced mass the stretch of a bond to one of its atoms is too low, by up to about half where that atom is much the lighter. Reactants and products are each at their lowest found, and apart, from runs that aren't among those timed here. Atoms count as bonded within 1.22 times the sum of their covalent radii plus 0.1 Å, and hollows of different stacking aren't told apart.", "search": "The learned potential PET-MAD began 18 scans and 40 guesses with the bonds half made, and refined the lowest, which it also tried at 24 other places. Another learned potential climbed from 32 copies of the lowest tops. DFT tried 4 of the lowest paths, and a lower one may exist. Moves between sites and conformers are taken to be faster than the step. One calculator jumped between all these structures, which is the likely cause of any warning on its trajectory's energy.", "known_errors": ["Against 15 barriers of small molecules on Ru, Rh, Ir and NiAl, derived from measurements (three are those of functionals that match molecular beams, one of them RPBE), the mean absolute error was 0.41 eV (46% of the mean size) in rev-vdW-DF2, 0.50 (55%) in r²SCAN+rVV10, 0.35 (39%) in optB88-vdW and 0.16 (18%) in RPBE. On average rev-vdW-DF2 put the 7 from the gas 0.56 eV (77%) too low, the 5 splittings on the surface 0.29 eV (31%) too low and the 3 recombinations 0.28 eV (22%) too high. In rev-vdW-DF2, 29 differences between them of over 0.2 eV (0.87 on average) were 58% off, and 86% had the right sign. So rev-vdW-DF2 missed our pass mark (0.2 eV and 25%, with differences under 50% off and 85% right in sign). RPBE met it. Trends between faces are barely tested. No measured case had a halogen, a precursor or a large ligand, or was on Mo or a silicide.", "In all 26 whole reactions that were checked against tabulated enthalpies (of metal halides, carbonyls and RuO₄), all four methods put the way from the gaseous precursor to the film too far uphill, by a mean 1.6 to 1.9 eV a molecule (47% to 57% of the mean size). Their spread doesn't show this error, and how it's shared among the steps is unknown.", "A random 162 steps were searched again on PET-MAD alone, about three times as hard and from another seed. In rev-vdW-DF2 its top was over 0.1 eV lower (about 14% of a typical barrier) in 24, and that much higher in 11. Only 10 of the lower ones were converged saddles that lead to the products, and those were at most 0.5 eV lower.", "As a test of the program alone, VASP made r²SCAN+rVV10 single points on the same structures for 1099 steps of smaller fragments without spin. Its barriers differed from our DFT code's by a mean 0.004 eV (0.6% of their mean size), and by at most 0.03."], "outcome": "The top is a saddle that was converged on DFT's forces, with a negative curvature along its mode. DFT relaxations from its two sides gave the structures before and after it. Those could stop at 0.05 eV/Å, so either may be a shelf and no true minimum.", "top_above_the_reactants_eV": {"rev-vdW-DF2": 0.46, "r²SCAN+rVV10": 0.47, "optB88-vdW": 0.49, "RPBE": 0.24, "range": "0.25 eV, 60% of their mean size (0.03 eV without RPBE)"}, "reaction_energy_eV": {"rev-vdW-DF2": -0.49, "r²SCAN+rVV10": -0.52, "optB88-vdW": -0.4, "RPBE": -0.63, "range": "0.23 eV, 45% of their mean size (0.12 eV without RPBE)", "signs": "agree"}, "rates": {"about": "By transition-state theory, at kT/h over the highest in free energy of the top and the two sides, with no tunnelling, diffusion or count of equivalent paths. Where two fragments meet, a constant is per site, and is to be multiplied by both coverages. The adsorbate's atoms vibrate harmonically on a rigid slab, with imaginary modes and those under 50 cm⁻¹ raised to that, which understates the entropy of what is loosely bound.", "°C": [200, 300, 400], "forward": {"rev-vdW-DF2_zero_point_change_to_the_top_eV": -0.02, "rev-vdW-DF2_prefactor_over_the_top_at_300_°C_per_s": "7.2e+12", "log10_rate_constant_per_s": {"rev-vdW-DF2": [8.1, 9.0, 9.6], "r²SCAN+rVV10": [8.0, 8.9, 9.5], "optB88-vdW": [7.8, 8.7, 9.4], "RPBE": [10.5, 11.0, 11.3], "range": [2.7, 2.3, 1.9], "range_without_RPBE": [0.3, 0.3, 0.2]}}, "backward": {"rev-vdW-DF2_zero_point_change_to_the_top_eV": -0.01, "rev-vdW-DF2_prefactor_over_the_top_at_300_°C_per_s": "1.8e+12", "log10_rate_constant_per_s": {"rev-vdW-DF2": [2.2, 4.0, 5.2], "r²SCAN+rVV10": [1.7, 3.6, 4.9], "optB88-vdW": [2.8, 4.5, 5.6], "RPBE": [3.1, 4.7, 5.8], "range": [1.4, 1.1, 0.9], "range_without_RPBE": [1.1, 0.9, 0.7]}}}, "in_rev-vdW-DF2": {"apart": {"Ti(N(CH3)2)(Cp)*": "Ti to 4 Si and 1 Ti; N to 1 Si", "Ti(Cp)*": "Ti to 4 Si and 1 Ti", "N(CH3)2*": "N to 1 Si and 1 Ti"}, "along_the_path": {"before": {"eV_against_the_top_on_the_structures_mesh": -0.15, "parting_Ti1–N6_Å": 2.27, "bonded": "Ti to 3 Si and 2 Ti; N to 1 Si"}, "top": {"eV_against_the_top_on_the_structures_mesh": 0.0, "parting_Ti1–N6_Å": 2.83, "bonded": "Ti to 3 Si and 1 Ti; N to 1 Si"}, "after": {"eV_against_the_top_on_the_structures_mesh": -0.6, "parting_Ti1–N6_Å": 3.91, "bonded": "Ti to 4 Si and 2 Ti; N to 1 Si"}}, "at_the_top": {"bonds_to_the_slab_Å": {"Ti1–Si(s)": [2.58, 2.58, 2.95], "Ti1–Ti(s)": [3.07], "N6–Si(s)": [1.79]}, "own_bonds_Å": {"C2–N6": 1.47, "N6–C7": 1.47, "Ti1–C11": 2.34, "Ti1–C13": 2.4, "C11–C13": 1.42, "Ti1–C15": 2.42, "C13–C15": 1.42, "Ti1–C17": 2.39, "C15–C17": 1.42, "Ti1–C19": 2.35, "C11–C19": 1.43, "C17–C19": 1.41}, "bader_charge_e": 0.13, "bader_charges_e": {"Ti1": 1.3, "C2": 0.32, "N6": -1.38, "C7": 0.32, "C11": -0.16, "C13": -0.14, "C15": -0.14, "C17": -0.15, "C19": -0.14}, "work_function_eV": {"clean": 4.68, "with_it": 3.97}, "d_band_centre_of_the_bonded_atoms_when_clean_eV": 1.04, "largest_move_of_a_slab_atom_Å": 0.24, "wavenumbers_cm-1": "54i 66 71 77 104 118 159 173 185 213 242 285 288 300 316 343 361 525 587 591 774 782 811 821 825 872 892 906 998 1012 1024 1052 1053 1072 1118 1122 1124 1215 1247 1357 1361 1385 1407 1417 1418 1425 1435 1438 1457 2886 2889 2942 2947 2997 3009 3127 3137 3145 3154 3171", "structure_Å": "Ti1 0.00 0.00 1.14; C2 -0.31 -3.39 2.66; H3 -1.25 -3.34 2.09; H4 -0.01 -4.45 2.74; H5 -0.50 -3.01 3.68; N6 0.74 -2.60 2.01; C7 1.99 -2.65 2.78; H8 2.78 -2.09 2.25; H9 1.85 -2.23 3.79; H10 2.33 -3.69 2.89; C11 1.28 0.49 3.04; H12 2.28 0.08 3.15; C13 0.97 1.75 2.46; H14 1.68 2.46 2.06; C15 -0.44 1.93 2.53; H16 -0.99 2.80 2.18; C17 -1.00 0.79 3.16; H18 -2.06 0.63 3.37; C19 0.06 -0.09 3.49; H20 -0.05 -1.04 4.01; Ti(s) -0.36 -0.36 -1.89; Si(s) 1.47 1.21 -0.60; Si(s) -2.11 0.98 0.03; Si(s) 0.92 -2.65 0.22"}}, "run_times": ["a search for a fragment's poses with the learned potential PET-MAD (92 atoms): 836 s on 16 vCPUs (AMD EPYC).", "a search for a step's saddles with the learned potential PET-MAD (92 atoms): 867 s on 16 vCPUs (Intel Xeon).", "rev-vdW-DF2 search for a saddle and its ends in our DFT code, with the learned potential PET-MAD choosing the steps, 2 runs (92 atoms): 583 to 951 s each on 16 vCPUs (AMD EPYC).", "rev-vdW-DF2 relaxation of a slab in our DFT code (72 atoms): 25 s on 16 vCPUs (AMD EPYC).", "rev-vdW-DF2 single point on a slab in our DFT code, with a search for lower electronic states, 3 runs (72 to 92 atoms): 14 to 326 s each on 16 vCPUs (AMD EPYC).", "r²SCAN+rVV10 single point on a slab in our DFT code, with a search for lower electronic states, 2 runs (72 to 92 atoms): 85 to 220 s each on 16 vCPUs (AMD EPYC).", "optB88-vdW single point on a slab in our DFT code, with a search for lower electronic states, 2 runs (72 to 92 atoms): 27 to 57 s each on 16 vCPUs (AMD EPYC).", "RPBE single point on a slab in our DFT code, with a search for lower electronic states, 2 runs (72 to 92 atoms): 19 to 57 s each on 16 vCPUs (AMD EPYC).", "searches for saddles and their ends with a learned potential, and not DFT (92 atoms): 43 s on one shared H100.", "rev-vdW-DF2 force constants of an adsorbate by finite differences in our DFT code, 4 runs (92 atoms): 553 to 707 s each on 16 vCPUs (AMD EPYC, Intel Xeon)."]}